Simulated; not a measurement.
{"fragment": "MoO2Cl2", "formula": "MoO2Cl2", "covered_by": "CO*, 12 in the cell, or 10.7 a nm²", "face": "Mo(110)", "about": "Part of a network of reactions for the thermal atomic layer deposition of Mo on itself. The slab was cut from the crystal at rev-vdW-DF2's lattice (a = 3.149 Å), and is 6.7 Å thick, with its lowest 50% of atoms held. In rev-vdW-DF2's tests of this slab with Cl, CO and an adatom, a finer k-mesh than the energies' moved an energy of adsorption by up to 0.03 eV (1.5%), a wider cell (where the site was the same) by 0.02 eV (0.8%), and more held layers by 0.02 eV (0.9%), where the percentages are of those energies' mean size. ", "method": "Plane-wave PAW DFT in our DFT code. rev-vdW-DF2 made the structures and vibrations, from starts that learned potentials proposed, and r²SCAN+rVV10, optB88-vdW and RPBE are single points on those structures. optB88-vdW is close kin to rev-vdW-DF2, so their agreement shows little. RPBE has no dispersion, so it binds large fragments too weakly, to the slab and to each other. A star marks what is adsorbed. Energies are electronic, with no zero-point energy unless they say so. PET-MAD ran with D3 dispersion. The slab is Mo64, with its lowest 32 atoms held, in a cell of 1.12 nm² by 27.5 Å, with a dipole correction. Its k-mesh is 2×2 shifted for structures and 3×3 for energies, which are extrapolated from a Gaussian smearing of 0.2 eV. Each energy had a search for lower electronic states. rev-vdW-DF2's also tested for a magnet, and the other methods have spin only where it found one. In a bond or a structure the slab's atoms are marked (s) and the layer's (l), and z is from the slab's highest atom under the layer alone. Atoms count as bonded within 1.22 times the sum of their covalent radii plus 0.1 Å, and hollows of different stacking aren't told apart. Wavenumbers are with the slab held still, so by the reduced mass the stretch of a bond to one of its atoms is too low, by up to about half where that atom is much the lighter. The layer is held still too, so the stretch of a heavy atom's bond to one of its light atoms can be several times too low. The layer's copies are spectators, and whatever the equation names is added to them. Every structure has that same count, which stay whole on the slab but are arranged anew, and its energy is taken against the layer alone, as its own search arranged it, which needn't be the lowest way. What is added can squeeze the spectators into the rest of a small cell, which can cost more than on a wide face at this coverage. Only a metal atom that is added, bare or in a complex, may bond to spectators, and not if one of its ligands is their like. Any other bond to one counts as another species, and so as another step. Whether such a layer would form, or last at a process's temperature, isn't tested here.", "the_layer_alone_in_rev-vdW-DF2": {"copies_by_their_bonds": {"C to 1 Mo": 8, "C to 3 Mo": 4}}, "known_errors": ["Against 9 binding energies of H, O and small molecules on Ru, Rh and Ir, derived from measurements, the mean absolute error was 0.33 eV (29% of the mean size) in rev-vdW-DF2, 0.49 (43%) in r²SCAN+rVV10, 0.33 (29%) in optB88-vdW and 0.29 (25%) in RPBE. In rev-vdW-DF2, all of them were too strong. RPBE's error is mostly that of NH₃ and two alkanes, which it binds too weakly or not at all. In rev-vdW-DF2, 7 differences between them of over 0.2 eV (0.61 on average) were 25% off, and 100% had the right sign. So rev-vdW-DF2 missed our pass mark (0.2 eV and 25%, with differences under 50% off and 85% right in sign). Trends between faces are barely tested. No measured case had a halogen, a precursor or a large ligand, or was on Mo or a compound.", "In all 26 whole reactions that were checked against tabulated enthalpies (of metal halides, carbonyls and RuO₄), all four methods put the way from the gaseous precursor to the film too far uphill, by a mean 1.6 to 1.9 eV a molecule (47% to 57% of the mean size). Their spread doesn't show this error, and how it's shared among the steps is unknown.", "That check is of clean faces. Among spectators only two values were checked, water's binding among O on Ru and CO's barrier to burning among O on Rh (with 0.44 of a layer, against the measured 0.5), and the mean absolute error was 0.18 eV (20% of the mean size) in rev-vdW-DF2, 0.33 (37%) in r²SCAN+rVV10, 0.18 (21%) in optB88-vdW and 0.27 (30%) in RPBE. These are too few for a pass.", "A lower arrangement may exist. A fragment that is no step's reactant has seldom had such a start.", "Of 161 random states and tops on covered faces, a search twice as long from another seed found one lower by over 0.1 eV for 29 (18%), by 1.12 eV at most, and only a higher one for 25. It found one for 1 of the 2 that had none.", "In 14 random cases with no spin in the narrower cells, VASP's r²SCAN+rVV10 gave the saddles' heights over their two ends within 0.008 eV of this program's on average (1.0% of their mean size), and 0.04 eV at worst."], "search": "The learned potential PET-MAD relaxed 56 starts, and then 48 changes to the lowest. The starts brought the free molecule down onto the layer or into a hole in it, or took its poses from the clean face, so a lower form may lie behind a barrier. Some were set aside, as it broke up (8 starts); it bonded to a spectator (1 start). Another learned potential relaxed the lowest again. DFT relaxed 6 of the proposed structures.", "reaction": "MoO2Cl2(g) → MoO2Cl2*", "its_energy_eV": {"covered": {"rev-vdW-DF2": -1.37, "r²SCAN+rVV10": -1.94, "optB88-vdW": -1.1, "RPBE": 1.99, "range": "3.93 eV, 246% of their mean size (0.84 eV without RPBE)", "signs": "differ, but only by RPBE's"}, "clean": {"rev-vdW-DF2": -4.99, "r²SCAN+rVV10": -5.57, "optB88-vdW": -4.94, "RPBE": -2.88}}, "rise_from_the_clean_face_eV": {"rev-vdW-DF2": 3.62, "r²SCAN+rVV10": 3.63, "optB88-vdW": 3.85, "RPBE": 4.87, "range": "1.25 eV, 31% of their mean size (0.23 eV without RPBE)", "signs": "agree"}, "entrance": "PET-MAD pressed the molecule through the layer onto the slab and lifted it off in several ways, and DFT relaxed only the highest point of the lowest one or two, with the height of its centre held and springs that keep its bonds from stretching far, which can raise it. A point whose layer then moved by over 0.8 Å is passed over, so the easiest way in may be lower. It lay 3.3 Å from the slab, and at 0.05 eV against the free molecule in rev-vdW-DF2. So no clear barrier over the gas was seen, but the potential may hide one further in.", "in_rev-vdW-DF2": {"bonded": "Mo to 4 Mo; Cl to 2 Mo; O to 2 Mo; O to 3 Mo; Mo to a spectator's O; Mo to a spectator's C", "bonded_on_the_clean_face": "Mo to 4 Mo; Cl to 3 Mo; Cl to 2 Mo; O to 3 Mo; O to 2 Mo", "bonds_to_the_slab_Å": {"Mo1–Mo(s)": [2.75, 2.81, 2.94, 3.33], "Cl2–Mo(s)": [2.56, 2.56], "O4–Mo(s)": [2.07, 2.14], "O5–Mo(s)": [2.0, 2.08, 2.14]}, "own_bonds_Å": {"Mo1–Cl2": 2.49, "Mo1–Cl3": 2.3, "Mo1–O4": 1.9, "Mo1–O5": 2.37}, "bader_charge_e": -1.26, "bader_charges_e": {"Mo1": 1.68, "Cl2": -0.48, "Cl3": -0.42, "O4": -0.98, "O5": -1.05}, "work_function_eV": {"the_layer_alone": 6.63, "with_it": 6.75}, "wavenumbers_cm-1": "60 89 148 173 194 215 229 270 343 381 408 445 481 548 584", "to_the_nearest_spectators_Å": ["Mo1–O(l) 1.97", "Mo1–C(l) 2.17", "O5–C(l) 2.44", "O4–C(l) 2.63"], "structure_Å": "Mo1 0.00 0.00 2.16; Cl2 -0.73 -2.38 2.09; Cl3 -0.69 -0.15 4.35; O4 -0.56 1.72 1.58; O5 -2.18 -0.17 1.23; Mo(s) 1.65 -1.06 -0.03; Mo(s) 0.65 1.55 -0.09; Mo(s) -1.06 -1.13 -0.12; Mo(s) -2.10 1.57 0.11; Mo(s) -0.17 -3.61 -0.09; Mo(s) -3.81 -0.99 0.10; O(l) 1.80 0.56 2.73; C(l) 1.96 0.53 1.41; C(l) -4.53 -0.29 1.88; C(l) -3.12 2.29 1.75"}, "doubts": ["Some of these results are doubtful; see the notes after them."], "notes_on_the_results": {"doubts": ["On PET-MAD 8 of 56 starts of MoO2Cl2* broke up, so it may split where it reaches the slab, as most of those starts put it in a ready hole in the layer. Its state is only the lowest that stayed whole.", "On PET-MAD 51 of 64 starts of MoO2Cl2* on the clean face broke up, so it may split as it lands. Its state is only the lowest that stayed whole."]}, "run_times": ["a search for a fragment's layers with the learned potential PET-MAD (104 atoms): 2,762 s on 16 vCPUs (AMD EPYC).", "anneals by molecular dynamics, and relaxations with a learned potential, and not DFT (88 atoms): 91 s on one shared H100.", "relaxations with a learned potential, and not DFT, 2 runs (88 to 93 atoms): 1 to 2 s each on one shared H100.", "rev-vdW-DF2 relaxation of a slab in our DFT code, 10 runs (88 to 93 atoms): 81 to 678 s each on 16 vCPUs (AMD EPYC, Intel Xeon).", "rev-vdW-DF2 single point on a slab in our DFT code, with a search for lower electronic states, 8 runs (88 to 93 atoms): 29 to 669 s each on 16 vCPUs (AMD EPYC, Intel Xeon).", "a search for a fragment's poses with the learned potential PET-MAD (69 atoms): 303 s on 16 vCPUs (AMD EPYC).", "a search for a fragment's poses among spectators with the learned potential PET-MAD (93 atoms): 889 s on 16 vCPUs (AMD EPYC).", "r²SCAN+rVV10 single point on a slab in our DFT code, with a search for lower electronic states, 4 runs (88 to 93 atoms): 148 to 396 s each on 16 vCPUs (AMD EPYC, Intel Xeon).", "optB88-vdW single point on a slab in our DFT code, with a search for lower electronic states, 4 runs (88 to 93 atoms): 65 to 208 s each on 16 vCPUs (AMD EPYC, Intel Xeon).", "RPBE single point on a slab in our DFT code, with a search for lower electronic states, 4 runs (88 to 93 atoms): 43 to 53 s each on 16 vCPUs (AMD EPYC).", "rev-vdW-DF2 force constants of an adsorbate by finite differences in our DFT code (93 atoms): 910 s on 16 vCPUs (Intel Xeon).", "rev-vdW-DF2 relaxation with a molecule's height held in our DFT code, with the learned potential PET-MAD choosing the steps, 2 runs (93 atoms): 142 to 203 s each on 16 vCPUs (AMD EPYC)."]}